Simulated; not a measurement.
{"formula": "CsBa2Fe2F11", "space_group": "I4/mmm", "property": "effective masses", "method": {"name": "r²SCAN+U without spin–orbit coupling or phonons, as the bare bands' conductivity masses, averaged over each edge's carriers at 300 K", "program": "The DFT code and BoltzTraP2 26.3.1"}, "notes": ["A carrier's mass is the harmonic mean over directions.", "The distance to the next band is the least at one k-point, among the states within 0.1 eV of the edge.", "The moments are held in their order, which a real crystal may have lost at 300 K. Another order, even of nearly the same energy, can halve or double a heavy mass.", "Values are capped at 50 mₑ. A heavier mass is only rough, and the interpolation's noise can make it far too light.", "These masses can depend strongly on the U, and with the same U two codes differed by a quarter in one of our tests. Real carriers in such a crystal may hop as small polarons, which are left out.", "Coordinates of k are in the reciprocal axes of the conventional cell.", "The remaining notes are on the crystal's structure and ground state.", "In our tests on five chlorides and bromides, the gap in r²SCAN with a U was up to 1.5 eV too narrow. We have tested no fluoride, whose gap may be several eV too narrow.", "r²SCAN+U can choose the wrong magnetic order, or give one to a crystal that really has none."], "caution": "Some of these results are doubtful; see the notes after them.", "values": {"electron_mass_mₑ": "over 50", "electron_masses_by_direction_mₑ": {"in the ab plane": "over 50", "along c": "over 50"}, "electron_density_of_states_mass_mₑ": "over 50", "conduction_bottom_at": "zone-boundary point k = (0.5, 0.5, 0)", "distance_to_the_next_conduction_band_of_its_spin_eV": 0.0, "hole_mass_mₑ": 10, "hole_masses_by_direction_mₑ": {"in the ab plane": 6.8, "along c": "over 50"}, "hole_density_of_states_mass_mₑ": 9.7, "effective_density_of_valence_states_at_300_K_per_cm3": 7.6e+20, "valence_top_at": "zone-boundary point k = (0, 0, 1)", "distance_to_the_next_valence_band_of_its_spin_eV": 0.25}, "structure": {"cell": {"a": 5.985, "c": 15.592}, "sites": [["Cs", "2a", 0, 0, 0], ["Ba", "4d", 0, 0.5, 0.25], ["Fe", "4e", 0, 0, 0.3761], ["F", "2b", 0, 0, 0.5], ["F", "4e", 0, 0, 0.2503], ["F", "16m", 0.2272, 0.2272, 0.3652]], "relaxed_in": "r²SCAN+U (U = 2.5 eV on Fe)", "starting_structure": "a calculated one, made by putting other elements into a structure from the Materials Project or the Crystallography Open Database and relaxing it with the learned potential PET-OMat"}, "ground_state": {"method": "r²SCAN+U", "program": "dft", "energy_above_hull_meV_per_atom": 0, "magnetic_order": "antiferromagnetic"}, "notes_on_the_results": {"notes": ["Electrons, whose edge lies at the zone-boundary point k = (0.5, 0.5, 0): 320 mₑ in the ab plane and 5100 along c, with a harmonic mean of 470. Their density-of-states mass, with all bands and valleys, is 63 mₑ. Two bands of one spin meet at the edge, to within 5 meV.", "Holes, whose edge lies at the zone-boundary point k = (0, 0, 1): 6.80 mₑ in the ab plane and 2000 along c, with a harmonic mean of 10.2. Their density-of-states mass, with all bands and valleys, is 9.74 mₑ. At the edge's own wavevector, the next band of its spin lies 0.47 eV lower. Among the states within 0.1 eV of the edge, that vertical distance falls to about 0.25 eV."], "on_the_method": {"known_error": "We have no test on magnets or on bands as narrow as its electrons' and holes', whose masses depend strongly on the functional and the U, and whose real carriers often hop as small polarons."}}, "run_times": {"this_property": ["r²SCAN+U single point with band energies, 4 runs (16 atoms, 147 k-points, spin-polarised): from 21 s (bands at 27 k-points) to 4.4 min (bands at 320 k-points) on 16 vCPUs, summing to 7.9 min.", "BoltzTraP2, band interpolation and Boltzmann transport (16 atoms, 10 bands, 84 irreducible k-points): 7 s on 4 vCPUs (Intel Xeon).", "Together these used 2.1 vCPU-hours."]}}